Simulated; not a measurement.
{"material": "amorphous Zr₄₈Ta₃₃Cu₁₉", "family": "amorphous metals", "design": {"base": "Zr", "second": "Ta", "second_percent": 33, "third": "Cu", "third_percent": 19, "fourth": null, "fourth_percent": 0}, "nominal_atomic_percent": {"Cu": 19.0, "Ta": 33.0, "Zr": 48.0}, "method": "The learned potential PET-MAD-S 1.6 cooled 6 melts of about 100 atoms (starting temperature 2100 to 2400 K) at 17 to 19 K/ps, with its pressure corrected to DFT's, to 45% of their starting temperature, and then to 300 K in a few ps. r²SCAN then relaxed each glass's atoms and volume at 0 K. So fast a quench leaves more disorder than a real glass has, and the composition may really crystallise or unmix. VASP then calculated the cells in r²SCAN at one k-point, without spin. A cell counts as relaxed if no force is over 0.15 eV/Å. For the moduli, our DFT code relaxed the atoms of each cell further, to a tolerance of 0.01 eV/Å, in r²SCAN at one k-point, at VASP's volume and with spin treated as in VASP. In the cells that gave moduli, atoms moved by up to 0.30 Å, so some of the moduli are of a slightly different structure from the other values'. Our DFT code then relaxed the atoms again under each of six strains, at ±1%. A cell gives no moduli if an atom then moves by over 0.15 Å. The cells that stay elastic may be stiffer than the others. A standard error from two or three cells can be far too small. One k-point is coarse for a metal, so a finer mesh could move the moduli either way. The moduli are Voigt's averages, an upper bound. Neighbours are counted within the mean of their solid-angle shells, and their means are over the atoms. The mean bond length averages each kind of bond's median. The formation energy is from the elements' crystals and molecules, whose runs had their own cutoff and k-meshes, with no correction.", "check_against_measurements": {"summary": "Against measurements on amorphous metals, this method's mean error, and its root-mean-square error in a change, were: density 3% high and 9% (31 cases); Young's modulus 9% low and 17% (58 cases, and 2 with no value). Over amorphous materials of all sorts, they were 1% high and 2% for 50 bond lengths, and 1% high and 13% for 53 coordination numbers. No formation energy or thermal conductivity was compared. Magnetisations were compared almost only for alloys rich in Fe, Co and Ni. The spins start parallel, so a dilute alloy can keep a moment here and really be no ferromagnet, as Co₄₅Y₅₅ did, with 0.12 T. Moduli for which DFT relaxed the atoms under strain, as here, weren't compared with measurements. In those that were, a learned potential proposed how the atoms shift, which relaxes them less fully, and so gives stiffer values. So this record's method is probably further below measured moduli, on average, than that comparison shows.", "properties": {"density": {"bar": "missed, with an error in a change of 9%, against a bar of 5.5% and 80% for predicting no change", "least_change_taken_as_resolved": "10%"}, "Young's modulus": {"bar": "unchecked", "least_change_taken_as_resolved": "22%"}}}, "density_g_per_cm3": {"mean": 9.852, "standard_error": 0.007, "cells": 6}, "youngs_modulus_gpa": {"mean": 73.913, "standard_error": 1.074, "cells": 3}, "mean_coordination": {"mean": 12.343, "standard_error": 0.036, "cells": 6}, "mean_bond_length_angstrom": {"mean": 3.028, "standard_error": 0.003, "cells": 6}, "formation_energy_ev_per_atom": {"mean": 0.108, "standard_error": 0.007, "cells": 6}, "reuss_lower_bound_on_youngs_modulus_gpa": 70.491, "neighbours": {"Cu": {"Cu": {"number": 1.982, "median_distance_angstrom": 2.606}, "Ta": {"number": 2.482, "median_distance_angstrom": 2.778}, "Zr": {"number": 5.991, "median_distance_angstrom": 2.853}}, "Ta": {"Cu": {"number": 1.429, "median_distance_angstrom": 2.778}, "Ta": {"number": 4.313, "median_distance_angstrom": 2.919}, "Zr": {"number": 6.525, "median_distance_angstrom": 3.108}}, "Zr": {"Cu": {"number": 2.372, "median_distance_angstrom": 2.853}, "Ta": {"number": 4.486, "median_distance_angstrom": 3.108}, "Zr": {"number": 6.285, "median_distance_angstrom": 3.228}}}, "notes_on_the_results": {"remarks": ["Cell 1 gave no elastic constants. An atom moved by over 0.15 Å under a strain of 1%, which doesn't count as elastic.", "Cell 3 gave no elastic constants. An atom moved by over 0.15 Å under a strain of 1%, which doesn't count as elastic.", "Cell 5 gave no elastic constants. An atom moved by over 0.15 Å under a strain of 1%, which doesn't count as elastic."]}, "run_times": ["tight r²SCAN relaxation in our DFT code, 6 runs (100 atoms): 76 to 165 s each on 16 vCPUs (AMD EPYC, Intel Xeon).", "r²SCAN relaxations in our DFT code at a strain of each sign, 29 runs (100 atoms): 114 to 454 s each on 16 vCPUs (AMD EPYC, Intel Xeon)."]}